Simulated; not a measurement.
{"formula": "La3RhSn2", "space_group": "Pnma", "property": "orbital make-up of the electronic states", "method": {"name": "r²SCAN, with Löwdin's projections of the states", "program": "our DFT code", "known_error": "In our tests on 61 crystals, our DFT code and VASP agreed within 0.05 eV on a centre and 1 point on a share nine times in ten, but another choice of orbitals often changes a share by 10 to 60% of itself, and typically moves a centre by 0.1 eV, or by 0.3 for an early metal's d and 0.7 for a metal's p."}, "notes": ["Our DFT code projects the states on free atoms' orbitals, made orthogonal by Löwdin's method, and our own script averages over energy, so counts and shares are approximate.", "A shell's centre is the mean energy of the middle 80% of its filled states, over all its element's atoms, and its marks are the means around their 10% and 90% points. Its count includes its share of the bonds, so a formally empty shell has one too.", "Energies are from the Fermi level, and states are counted down to −12 eV, or −17 for La 5d, Sn 5s and Sn 5p. A shell may have gaps between its marks, so its centre is a mean and needn't be a level. Weight in a distant band can pull a mark far out, and the centre too.", "Densities of states are of both spins, and are converged to about 5%, except beside narrow peaks and in dips. Those at the Fermi level are averaged over about 0.1 eV, so beside a steep edge they take in its tail.", "The rest of the states lies in shells that aren't named, such as most elements' outer s, or in no orbital, as between the atoms. Most metals' empty p shells aren't projected on, so their neighbours' counts and shares take in part of that weight.", "The d shell of La is wide enough to take in part of the neighbours' states, so its weight in the filled states and at the Fermi level can be too high.", "The f shell of La is empty in the free atom, so its count is mixed in from other states, and its weight in the filled states and at the Fermi level depends much on the projection.", "These states are calculated without spin–orbit coupling, which would split Sn 5p."], "caution": "The crystal's structure or ground state is in some doubt; see the notes after the results.", "structure": {"cell": {"a": 12.971, "b": 4.693, "c": 11.86}, "sites": [["La", "4c", 0.0567, 0.25, 0.1256], ["La", "4c", 0.2385, 0.25, 0.7956], ["La", "4c", 0.3823, 0.25, 0.0477], ["Rh", "4c", 0.1209, 0.25, 0.3567], ["Sn", "4c", 0.3005, 0.25, 0.4953], ["Sn", "4c", 0.4949, 0.25, 0.8056]], "relaxed_in": "r²SCAN", "starting_structure": "a calculated one from the Alexandria database"}, "values": {"filled_shells": {"La 5d": {"electrons_per_atom": 2.0, "centre_eV": -1.86, "lower_mark_eV": -5.4, "upper_mark_eV": -0.5}, "La 4f": {"electrons_per_atom": 0.2, "centre_eV": -1.39, "lower_mark_eV": -3.5, "upper_mark_eV": -0.4}, "Rh 4d": {"electrons_per_atom": 8.3, "centre_eV": -2.34, "lower_mark_eV": -3.1, "upper_mark_eV": -1.1}, "Sn 5s": {"electrons_per_atom": 1.3, "centre_eV": -7.14, "lower_mark_eV": -7.6, "upper_mark_eV": -5.4}, "Sn 5p": {"electrons_per_atom": 2.9, "centre_eV": -1.72, "lower_mark_eV": -3.2, "upper_mark_eV": -0.5}}, "states_at_the_fermi_level_per_eV_per_atom": 0.14, "mean_states_per_eV_per_atom_in_ranges_from_the_fermi_level": {"−1.5 to 0 eV": 0.89, "−0.3 to 0 eV": 0.22, "0 to 0.3 eV": 0.51, "0 to 1.5 eV": 0.89}, "shares_at_the_fermi_level_percent": {"La 5d": 50, "Sn 5p": 25, "Rh 4d": 9, "La 4f": 7, "Sn 5s": 1, "the rest": 8}, "states_at_the_fermi_level_per_eV_per_atom_of_its_element": {"La 5d": 0.14, "La 4f": 0.02, "Rh 4d": 0.079, "Sn 5s": 0.003, "Sn 5p": 0.1}}, "ground_state": {"method": "r²SCAN", "program": "our DFT code", "energy_above_hull_meV_per_atom": 0, "magnetic_order": "none"}, "notes_on_the_results": {"notes": ["Within 1.5 eV of the Fermi level the density of states, per eV and atom and averaged over about 0.1 eV, is highest (1.23) at −1.00 eV. It stays above half of that from −1.63 to −0.33 eV, which reaches beyond those 1.5 eV. Within 1.5 eV of the Fermi level it is lowest (0.13) at −0.05 eV.", "The remaining notes are on the crystal's structure and ground state.", "The ground state's bands, in r²SCAN, touch or overlap only slightly, and that functional can close a real gap."]}, "run_times": {"this_property": ["Our DFT code, r²SCAN single point with density of states (24 atoms, 72 k-points, 420-point k-mesh for the density of states): 1.7 min on 16 vCPUs (AMD EPYC)."]}}